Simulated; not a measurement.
{"formula": "BaCuCoF6", "space_group": "C2", "property": "effective masses", "method": {"name": "r²SCAN+U without spin–orbit coupling or phonons, as the bare bands' conductivity masses, averaged over each edge's carriers at 300 K", "program": "The DFT code and BoltzTraP2 26.3.1"}, "notes": ["A carrier's mass is the harmonic mean over directions.", "The distance to the next band is the least at one k-point, among the states within 0.1 eV of the edge.", "The moments are held in their order, which a real crystal may have lost at 300 K. Another order, even of nearly the same energy, can halve or double a heavy mass.", "Values are capped at 50 mₑ. A heavier mass is only rough, and the interpolation's noise can make it far too light.", "These masses can depend strongly on the U, and with the same U two codes differed by a quarter in one of our tests. Real carriers in such a crystal may hop as small polarons, which are left out.", "The remaining notes are on the crystal's structure and ground state.", "r²SCAN+U can choose the wrong magnetic order, or give one to a crystal that really has none."], "caution": "Some of these results are doubtful; see the notes after them.", "values": {"electron_mass_mₑ": "over 50", "electron_masses_by_direction_mₑ": {"along b": "over 50", "normal to the bc plane": "over 50", "along c": "over 50"}, "electron_density_of_states_mass_mₑ": 35, "effective_density_of_conduction_states_at_300_K_per_cm3": 5.3e+21, "distance_to_the_next_conduction_band_of_its_spin_eV": 2.3, "hole_mass_mₑ": "over 50", "hole_masses_by_direction_mₑ": {"at 8° from a": "over 50", "at 8° from the normal to the ab plane": "over 50", "along b": "over 50"}, "hole_density_of_states_mass_mₑ": 34, "effective_density_of_valence_states_at_300_K_per_cm3": 5e+21, "distance_to_the_next_valence_band_of_its_spin_eV": 0.07}, "structure": {"cell": {"a": 5.585, "b": 8.995, "c": 5.589, "beta": 92.92}, "sites": [["Ba", "2a", 0, 0, 0], ["Cu", "2b", 0, 0.6809, 0.5], ["Co", "2b", 0, 0.3393, 0.5], ["F", "4c", 0.138, 0.5218, 0.688], ["F", "4c", 0.1752, 0.2085, 0.7382], ["F", "4c", 0.1843, 0.8271, 0.6789]], "relaxed_in": "r²SCAN+U (U = 2.3 eV on Co)", "starting_structure": "a calculated one from the Alexandria database"}, "ground_state": {"method": "r²SCAN+U", "program": "dft", "energy_above_hull_meV_per_atom": 41, "magnetic_order": "antiferromagnetic"}, "notes_on_the_results": {"notes": ["Electrons: 420 mₑ along b, 680 normal to the bc plane and 7800 along c, with a harmonic mean of 750. Their density-of-states mass, with all bands and valleys, is 35.3 mₑ. At the edge's own wavevector, the next band of its spin lies 2.33 eV higher. Among the states within 0.1 eV of the edge, that vertical distance falls to about 2.30 eV.", "Holes: 250 mₑ at 8° from a, 630 at 8° from the normal to the ab plane and 830 along b, with a harmonic mean of 440. Their density-of-states mass, with all bands and valleys, is 34.1 mₑ. At the edge's own wavevector, the next band of its spin lies 0.12 eV lower. Among the states within 0.1 eV of the edge, that vertical distance falls to about 0.07 eV.", "The gap of these bands, 1.59 eV, is well under HSE06's, 3.56, but HSE06 can overstate the gaps of such compounds, so either may be the nearer.", "The magnetic cell is twice as large as the crystal's primitive cell. That folds the bands, so the next band can be the same one, brought from another wavevector.", "The remaining notes are on the crystal's structure and ground state.", "The crystal has moments on Cu, which has no U, and in our tests on such compounds the gap in r²SCAN+U was typically a third of HSE06's."], "on_the_method": {"known_error": "We have no test on magnets or on bands as narrow as its electrons' and holes', whose masses depend strongly on the functional and the U, and whose real carriers often hop as small polarons."}}, "run_times": {"this_property": ["r²SCAN+U single point with band energies, 5 runs (18 atoms, 180 k-points, spin-polarised): from 29 s (bands at 2 k-points) to 1.8 min (bands at 320 k-points) on 16 vCPUs (AMD EPYC), summing to 5.5 min.", "BoltzTraP2, band interpolation and Boltzmann transport (18 atoms, 8 bands, 60 irreducible k-points): 5 s on 4 vCPUs (AMD EPYC).", "Together these used 88 vCPU-minutes."]}}